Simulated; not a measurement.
{"material": "amorphous Hf₄₂Si₃₁Zr₂₇ oxide", "family": "amorphous high-κ oxides", "design": {"base": "Hf", "second": "Zr", "second_percent": 27, "third": "Si", "third_percent": 31, "fourth": null, "fourth_percent": 0, "nitrogen": 0}, "nominal_atomic_percent": {"Hf": 14.0, "O": 66.67, "Si": 10.33, "Zr": 9.0}, "method": "One cell of this glass, which learned potentials quenched from the melt and DFT then relaxed. One cell's values scatter about the glass's. Springs kept the hot anions from pairing. So fast a quench leaves more disorder than a real glass has, and the composition may really crystallise or unmix. VASP then calculated the cells in r²SCAN+rVV10 at one k-point, without spin. A cell counts as relaxed if no force is over 0.15 eV/Å. A learned potential proposes how the ions follow a strain or a field, and directions in which it slides are pinned. That can leave one cell's modulus a fifth too high. The moduli are Voigt's averages, an upper bound. Neighbours are counted within 1.32 times the cation's usual distance to its three nearest anions, and their means are over the cations. The mean bond length averages each kind of bond's median. The formation energy is from the elements' crystals and molecules, whose runs had their own cutoff and k-meshes, with no correction. The electrons' responses are plain r²SCAN's. The spectrum is of independent electrons on a finer mesh, with the empty bands raised by HSE06's shift. Tauc's line is fitted where α is 30,000 to 200,000 per cm, and no gap is given where it ends well below the cells' lowest transitions. The index is at 633 nm, from ε∞ in a finite field, with that spectrum's dispersion.", "check_against_measurements": {"summary": "Against measurements on dense films and bulk glasses of oxides and oxynitrides, this method's mean error, and its root-mean-square error in a change, were: density 1% low and 5% (45 cases); Young's modulus 18% low and 21% (29 cases); index 1% high and 3% (34 cases); dielectric constant κ 3% low and 37% (76 cases); Tauc gap 13% low and 23% (31 cases, and 1 with no value). Over amorphous materials of all sorts, they were 1% high and 2% for 50 bond lengths, and 1% high and 13% for 53 coordination numbers. No formation energy or thermal conductivity was compared.", "properties": {"density": {"bar": "met", "least_change_taken_as_resolved": "12%"}, "Young's modulus": {"bar": "missed, with an error in a change of 21% (23% among films), against a bar of 11% and 64% for predicting no change", "least_change_taken_as_resolved": "26%"}, "refractive index": {"bar": "missed, with an error in a change of 4.1% among films, against a bar of 3.5% and 19% for predicting no change", "least_change_taken_as_resolved": "7%"}, "dielectric constant κ": {"bar": "missed, with an error in a change of 37% (45% among films), against a bar of 15% and 90% for predicting no change", "least_change_taken_as_resolved": "57%"}, "Tauc gap": {"bar": "missed, with an error in a change of 23%, against a bar of 9% and 39% for predicting no change", "least_change_taken_as_resolved": "26%"}, "mean bond length": {"bar": "missed, with an error in a change of 2.7% among films, against a bar of 2% and 22% for predicting no change", "least_change_taken_as_resolved": "4%"}, "mean coordination number": {"bar": "missed, with an error in a change of 13% (15% among films), against a bar of 10% and 69% for predicting no change", "least_change_taken_as_resolved": "17%"}}}, "atoms_in_the_cell": {"Hf": 14, "O": 66, "Si": 10, "Zr": 9}, "density_g_per_cm3": 6.603, "youngs_modulus_gpa": 148.069, "mean_coordination": 5.909, "mean_bond_length_angstrom": 2.04, "formation_energy_ev_per_atom": -3.455, "static_dielectric_constant": 16.115, "refractive_index": 2.005, "tauc_gap_ev": 5.218, "bulk_modulus_gpa": 136.336, "shear_modulus_gpa": 56.13, "electronic_dielectric_constant": 3.912, "hse06_gap_between_levels_at_gamma_ev": 5.413, "failures": [], "structure_from_the_learned_potential": {"cubic_cell_side_angstrom": 10.561, "positions_angstrom": {"Hf": [[5.327, 1.421, 6.345], [7.014, 8.182, 4.481], [9.939, 1.344, 1.783], [3.129, 2.157, 3.988], [6.955, 1.53, 3.078], [9.363, 10.431, 9.332], [6.462, 4.277, 5.273], [3.063, 7.983, 5.331], [5.186, 3.679, 1.221], [5.344, 6.86, 7.769], [0.098, 3.533, 3.926], [2.114, 2.935, 9.79], [8.654, 0.934, 5.532], [2.658, 5.979, 9.7]], "O": [[9.106, 1.822, 3.613], [0.542, 9.898, 8.465], [4.947, 0.746, 8.183], [0.32, 7.604, 1.987], [8.046, 1.006, 1.477], [7.024, 4.527, 0.641], [2.893, 6.018, 4.722], [9.763, 2.869, 5.668], [5.563, 1.711, 1.521], [9.159, 5.629, 0.818], [2.316, 9.126, 7.033], [5.958, 8.51, 2.696], [3.609, 3.678, 2.716], [4.566, 3.307, 5.229], [3.344, 1.209, 10.273], [3.372, 7.918, 3.15], [6.378, 5.265, 8.9], [3.226, 0.744, 2.351], [4.717, 9.624, 0.78], [0.9, 5.186, 2.559], [0.06, 5.29, 5.569], [3.404, 6.829, 7.084], [1.27, 1.645, 0.747], [6.934, 6.984, 0.477], [6.556, 3.633, 3.119], [4.483, 6.786, 9.624], [5.742, 8.754, 8.499], [4.9, 8.764, 5.102], [8.589, 6.333, 9.007], [1.922, 9.603, 0.884], [5.554, 2.82, 9.833], [6.862, 7.528, 6.559], [0.964, 4.625, 10.465], [2.487, 10.097, 4.515], [8.296, 7.416, 2.919], [3.511, 4.145, 0.114], [5.097, 5.744, 2.02], [1.136, 1.943, 3.363], [5.082, 0.895, 4.138], [1.958, 3.554, 5.036], [6.552, 6.069, 4.292], [9.94, 9.815, 0.574], [7.104, 2.204, 5.219], [8.47, 9.029, 8.047], [10.035, 3.353, 1.751], [10.175, 3.839, 7.969], [7.271, 0.099, 9.377], [7.678, 10.263, 4.213], [1.539, 1.904, 8.221], [2.934, 6.72, 0.988], [0.168, 7.52, 7.268], [6.07, 3.103, 7.27], [0.973, 8.164, 4.606], [0.236, 10.061, 2.851], [9.182, 1.286, 7.629], [1.677, 7.639, 9.334], [3.277, 1.369, 6.075], [7.959, 3.283, 9.039], [9.037, 4.98, 3.554], [0.115, 0.073, 5.474], [9.803, 1.793, 9.947], [5.196, 5.321, 6.443], [8.208, 4.944, 6.468], [2.639, 4.424, 8.245], [8.959, 7.812, 5.218], [6.935, 0.022, 6.657]], "Si": [[1.191, 8.435, 8.054], [10.512, 4.794, 1.174], [0.913, 9.76, 4.321], [9.709, 4.288, 6.457], [7.701, 5.761, 10.227], [0.506, 9.071, 1.488], [6.422, 3.631, 8.74], [6.936, 9.701, 8.034], [9.329, 2.601, 8.619], [2.48, 0.573, 0.943]], "Zr": [[8.793, 7.074, 7.158], [7.403, 5.627, 2.458], [3.217, 4.689, 6.257], [5.38, 0.682, 10.154], [4.388, 9.693, 3.149], [3.078, 5.731, 2.704], [5.015, 7.581, 0.903], [1.688, 0.555, 6.883], [10.019, 6.828, 3.786]]}}, "structure_relaxed_by_dft": {"cubic_cell_side_angstrom": 10.54, "positions_angstrom": {"Hf": [[5.314, 1.417, 6.321], [6.998, 8.176, 4.475], [9.921, 1.333, 1.769], [3.12, 2.143, 3.974], [6.949, 1.525, 3.07], [9.33, 10.419, 9.317], [6.447, 4.265, 5.261], [3.05, 7.957, 5.319], [5.181, 3.671, 1.231], [5.327, 6.845, 7.757], [0.092, 3.509, 3.91], [2.132, 2.934, 9.775], [8.642, 0.941, 5.527], [2.647, 5.975, 9.678]], "O": [[9.085, 1.826, 3.601], [0.532, 9.891, 8.442], [4.95, 0.736, 8.164], [0.32, 7.568, 1.977], [8.022, 0.984, 1.458], [7.012, 4.518, 0.641], [2.881, 5.999, 4.714], [9.736, 2.862, 5.662], [5.546, 1.702, 1.53], [9.141, 5.617, 0.818], [2.321, 9.115, 7.016], [5.942, 8.479, 2.691], [3.602, 3.664, 2.711], [4.553, 3.291, 5.219], [3.343, 1.207, 10.244], [3.353, 7.894, 3.142], [6.368, 5.259, 8.877], [3.221, 0.747, 2.342], [4.699, 9.613, 0.798], [0.896, 5.165, 2.559], [0.052, 5.293, 5.554], [3.377, 6.807, 7.081], [1.271, 1.646, 0.75], [6.924, 6.981, 0.46], [6.542, 3.626, 3.111], [4.469, 6.764, 9.6], [5.73, 8.731, 8.519], [4.886, 8.742, 5.097], [8.593, 6.303, 8.98], [1.923, 9.579, 0.881], [5.539, 2.815, 9.817], [6.845, 7.546, 6.558], [0.964, 4.615, 10.442], [2.49, 10.075, 4.494], [8.288, 7.404, 2.905], [3.512, 4.154, 0.13], [5.092, 5.736, 2.022], [1.128, 1.913, 3.353], [5.075, 0.884, 4.134], [1.945, 3.532, 5.028], [6.545, 6.067, 4.292], [9.922, 9.786, 0.563], [7.088, 2.205, 5.212], [8.457, 9.012, 8.031], [10.016, 3.34, 1.748], [10.161, 3.852, 7.956], [7.257, 0.108, 9.347], [7.667, 10.249, 4.198], [1.507, 1.912, 8.211], [2.929, 6.715, 0.983], [0.185, 7.508, 7.251], [6.04, 3.106, 7.249], [0.971, 8.147, 4.602], [0.233, 10.029, 2.835], [9.174, 1.287, 7.614], [1.667, 7.65, 9.342], [3.267, 1.359, 6.065], [7.947, 3.276, 9.011], [9.015, 4.96, 3.549], [0.109, 0.073, 5.456], [9.783, 1.796, 9.942], [5.188, 5.323, 6.42], [8.18, 4.932, 6.448], [2.657, 4.402, 8.241], [8.94, 7.808, 5.206], [6.925, 0.018, 6.633]], "Si": [[1.199, 8.432, 8.046], [10.492, 4.782, 1.172], [0.91, 9.745, 4.304], [9.685, 4.286, 6.444], [7.697, 5.753, 10.204], [0.505, 9.035, 1.472], [6.408, 3.622, 8.718], [6.913, 9.674, 8.009], [9.327, 2.604, 8.608], [2.477, 0.57, 0.934]], "Zr": [[8.784, 7.077, 7.142], [7.388, 5.621, 2.458], [3.212, 4.667, 6.247], [5.382, 0.676, 10.14], [4.37, 9.67, 3.135], [3.068, 5.719, 2.696], [5.006, 7.563, 0.897], [1.672, 0.567, 6.872], [10.005, 6.812, 3.781]]}}, "run_times": ["melt and quench on the learned potential PET-MAD-S 1.6 (with VASP's single points, to correct its pressure), 6 runs (99 to 102 atoms): 5,897 to 6,237 s each on 4 vCPUs (AMD EPYC).", "r²SCAN+rVV10 relaxation in VASP, 6 runs (99 to 102 atoms): 212 to 452 s each on 16 vCPUs (AMD EPYC, Intel Xeon).", "r²SCAN response to a field in VASP, 4 runs (99 to 102 atoms): 641 to 1,849 s each on 16 vCPUs (AMD EPYC, Intel Xeon).", "r²SCAN+rVV10 force constants in VASP, 4 runs (99 to 102 atoms): 516 to 1,447 s each on 16 vCPUs (AMD EPYC, Intel Xeon).", "r²SCAN+rVV10 elastic constants in VASP, with no result: 1,196 s on 16 vCPUs (AMD EPYC).", "HSE06 levels in VASP, 4 runs (99 to 102 atoms): 124 to 268 s each on 16 vCPUs (AMD EPYC, Intel Xeon).", "r²SCAN optical spectrum in VASP, 4 runs (99 to 102 atoms): 461 to 676 s each on 16 vCPUs (AMD EPYC, Intel Xeon).", "r²SCAN+rVV10 elastic constants in VASP, 5 runs (99 to 102 atoms): 874 to 1,342 s each on 16 vCPUs (AMD EPYC, Intel Xeon)."]}